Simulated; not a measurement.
{"material": "amorphous Ti₈₄Te₁₆ oxide", "family": "optical oxide films and glasses", "design": {"base": "Ti", "second": "Te", "second_percent": 16, "third": null, "third_percent": 0, "fourth": null, "fourth_percent": 0}, "nominal_atomic_percent": {"O": 66.67, "Te": 5.33, "Ti": 28.0}, "method": "The learned potential PET-MAD-S 1.6 cooled 6 melts of about 100 atoms (starting temperature 2900 to 3200 K) at 63 to 71 K/ps, with its pressure corrected to DFT's, to 45% of their starting temperature, and then to 300 K in a few ps. r²SCAN+rVV10 then relaxed each glass's atoms and volume at 0 K. Springs kept the hot anions from pairing. So fast a quench leaves more disorder than a real glass has, and the composition may really crystallise or unmix. VASP then calculated the cells in r²SCAN+rVV10 at one k-point, without spin. A learned potential proposes how the ions follow a strain or a field, and directions in which it slides are pinned. That can leave one cell's modulus a fifth too high. The moduli are Voigt's averages, an upper bound. Neighbours are counted within 1.32 times the cation's usual distance to its three nearest anions, and their means are over the cations. The mean bond length averages each kind of bond's median. The formation energy is from the elements' crystals and molecules, with no correction. The electrons' responses are plain r²SCAN's. The spectrum is of independent electrons on a finer mesh, with the empty bands raised by HSE06's shift. Tauc's line is fitted where α is 30,000 to 200,000 per cm, and no gap is given where it ends well below the cells' lowest transitions. The index is at 633 nm, from ε∞ in a finite field, with that spectrum's dispersion.", "check_against_measurements": {"summary": "Against measurements on dense films and bulk glasses of oxides and oxynitrides, this method's mean error, and its root-mean-square error in a change, were: density 1% low and 5% (45 cases); Young's modulus 18% low and 21% (29 cases); index 1% high and 3% (34 cases); dielectric constant κ 3% low and 37% (76 cases); Tauc gap 13% low and 23% (31 cases, and 1 with no value). Over amorphous materials of all sorts, they were 1% high and 2% for 50 bond lengths, and 1% high and 13% for 53 coordination numbers. No formation energy or thermal conductivity was compared.", "properties": {"density": {"bar": "met", "least_change_taken_as_resolved": "12%"}, "Young's modulus": {"bar": "missed, with an error in a change of 21% (23% among films), against a bar of 11% and 64% for predicting no change", "least_change_taken_as_resolved": "26%"}, "refractive index": {"bar": "missed, with an error in a change of 4.1% among films, against a bar of 3.5% and 19% for predicting no change", "least_change_taken_as_resolved": "7%"}, "dielectric constant κ": {"bar": "missed, with an error in a change of 37% (45% among films), against a bar of 15% and 90% for predicting no change", "least_change_taken_as_resolved": "57%"}, "Tauc gap": {"bar": "missed, with an error in a change of 23%, against a bar of 9% and 39% for predicting no change", "least_change_taken_as_resolved": "26%"}, "mean bond length": {"bar": "missed, with an error in a change of 2.7% among films, against a bar of 2% and 22% for predicting no change", "least_change_taken_as_resolved": "4%"}, "mean coordination number": {"bar": "missed, with an error in a change of 13% (15% among films), against a bar of 10% and 69% for predicting no change", "least_change_taken_as_resolved": "17%"}}}, "density_g_per_cm3": {"mean": 4.19, "standard_error": 0.034, "cells": 6}, "youngs_modulus_gpa": {"mean": 101.279, "standard_error": 1.298, "cells": 6}, "refractive_index": {"mean": 2.367, "standard_error": 0.017, "cells": 4}, "static_dielectric_constant": {"mean": 26.385, "standard_error": 0.772, "cells": 4}, "tauc_gap_ev": {"mean": 3.785, "standard_error": 0.036, "cells": 4}, "mean_coordination": {"mean": 5.345, "standard_error": 0.045, "cells": 6}, "mean_bond_length_angstrom": {"mean": 1.938, "standard_error": 0.004, "cells": 6}, "formation_energy_ev_per_atom": {"mean": -2.933, "standard_error": 0.011, "cells": 6}, "neighbours": {"O": {"Te": {"number": 0.3, "median_distance_angstrom": 1.923}, "Ti": {"number": 2.372, "median_distance_angstrom": 1.94}}, "Te": {"O": {"number": 3.75, "median_distance_angstrom": 1.923}}, "Ti": {"O": {"number": 5.649, "median_distance_angstrom": 1.94}}}, "spectrum": {"note": "Near and below the gap it includes the defect states that so fast a quench leaves.", "photon_energy_ev": [2.8, 3.3, 3.8, 4.3, 4.8, 5.3, 5.8, 6.3, 6.8], "epsilon_2": [0.0, 0.0, 0.064, 0.911, 3.579, 6.123, 6.964, 6.669, 6.197]}, "notes_on_the_results": {"remarks": ["HSE06's highest filled and lowest empty levels at Γ, which may be a defect's, lie 3.58, 3.61, 3.86, 3.90 eV apart in the cells. It puts the six levels on each side of the gap 1.12 eV further apart, on average, than r²SCAN does.", "Tauc's line is fitted to the cells' mean r²SCAN spectrum of independent electrons, raised by that much, where α is 30,000 to 200,000 cm⁻¹. α first reaches 10,000 cm⁻¹ at 3.95 eV and 100,000 cm⁻¹ at 4.45 eV.", "The cells' own indices are 2.381, 2.323, 2.361, 2.401, and those cells' mean density is 4.180 g/cm³."]}, "run_times": ["melt and quench on the learned potential PET-MAD-S 1.6 (with VASP's single points, to correct its pressure), 6 runs (99 to 102 atoms): 6,008 to 6,416 s each on 4 vCPUs (AMD EPYC).", "r²SCAN+rVV10 relaxation in VASP, 6 runs (99 to 102 atoms): 1,120 to 1,719 s each on 16 vCPUs (AMD EPYC, Intel Xeon).", "r²SCAN response to a field in VASP, 4 runs (99 to 102 atoms): 1,693 to 2,432 s each on 16 vCPUs (AMD EPYC).", "r²SCAN+rVV10 force constants in VASP, 4 runs (99 to 102 atoms): 507 to 898 s each on 16 vCPUs (AMD EPYC).", "r²SCAN+rVV10 elastic constants in VASP, 6 runs (99 to 102 atoms): 901 to 1,872 s each on 16 vCPUs (AMD EPYC).", "HSE06 levels in VASP, 4 runs (99 to 102 atoms): 184 to 303 s each on 16 vCPUs (AMD EPYC, Intel Xeon).", "r²SCAN optical spectrum in VASP, 4 runs (99 to 102 atoms): 750 to 967 s each on 16 vCPUs (AMD EPYC)."]}